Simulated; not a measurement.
{"formula": "CoPtSnO6", "space_group": "P4_2nm", "property": "electric field gradients and quadrupole couplings", "method": {"name": "r²SCAN+U (U = 2.3 eV on Co)", "program": "dft", "known_error": "In our tests on 74 crystals, none a known magnet or with a U, 83 quadrupole couplings lay typically 10% from the measured ones, but small ones can be far off, and in four salts with nearly degenerate d orbitals Fe's Mössbauer splittings were mostly 1.6 to 3 times too large."}, "notes": ["The gradients are for atoms at rest. Vzz is the tensor's principal value of largest size. A coupling is the size of eQVzz/h, for the isotope's tabulated quadrupole moment Q (Stone, IAEA, INDC(NDS)-0833, 2021). A site's number counts its element's sites in the structure's order.", "Spin–orbit coupling is left out, which can move the gradients at and beside Pt and Sn. In our tests it moved some heavy elements' by next to nothing, and Bi's in Bi₂Se₃ by over half.", "The gradients are those of the magnetic state, whose order, uneven filling of the orbitals or slight distortion can give a site a gradient or an asymmetry that the structure's symmetry forbids. Where it makes a site's atoms differ, the largest is given. An NQR line leaves out the hyperfine field of that order, which would split it.", "The remaining notes are on the crystal's structure and ground state.", "r²SCAN+U can choose the wrong magnetic order, or give one to a crystal that really has none."], "caution": "Some of these results are doubtful; see the notes after them.", "structure": {"cell": {"a": 4.582, "c": 9.461}, "sites": [["Co", "2a", 0, 0, 0], ["Pt", "2a", 0, 0, 0.3317], ["Sn", "2a", 0, 0, 0.6647], ["O", "4c", 0.1868, 0.1868, 0.1658], ["O", "4c", 0.1986, 0.1986, 0.4926], ["O", "4c", 0.2007, 0.2007, 0.8343]], "relaxed_in": "r²SCAN+U (U = 2.3 eV on Co)", "starting_structure": "a calculated one from the Alexandria database"}, "values": {"sites": {"Co": {"Vzz_1e21_V_per_m2": 17.8, "asymmetry": 0.1, "Vzz_axis": "at right angles to c (towards a neighbouring O)", "isotope": "59Co", "quadrupole_coupling_size_MHz": 181, "highest_NQR_line_MHz": 38.6}, "Pt": {"Vzz_1e21_V_per_m2": null}, "Sn": {"Vzz_1e21_V_per_m2": 8.06, "asymmetry": 0.31}, "O1": {"Vzz_1e21_V_per_m2": 10.3, "asymmetry": 0.91, "isotope": "17O", "quadrupole_coupling_size_MHz": 6.4, "highest_NQR_line_MHz": 1.72}, "O2": {"Vzz_1e21_V_per_m2": -10.8, "asymmetry": 0.8, "isotope": "17O", "quadrupole_coupling_size_MHz": 6.65, "highest_NQR_line_MHz": 1.82}, "O3": {"Vzz_1e21_V_per_m2": 8.92, "asymmetry": 0.41, "isotope": "17O", "quadrupole_coupling_size_MHz": 5.52, "highest_NQR_line_MHz": 1.61}}}, "ground_state": {"method": "r²SCAN+U", "program": "dft", "energy_above_hull_meV_per_atom": 83, "magnetic_order": "antiferromagnetic", "kind_of_order_is_decided_in_this_method": false}, "notes_on_the_results": {"notes": ["In 10²¹ V/m², Vzz comes out as +17.0 (asymmetry 0.98) at Pt. That isn't given as a value, since it's what is left of large parts that cancel, on which our codes have disagreed.", "Among the atoms of Co, Vzz lies along 2 different directions.", "By Löwdin's projections, Co's d orbitals hold 6.86 electrons, and dxy + dx²−y² − (dxz + dyz)/2 − dz² is +0.68, with z along the axis of Vzz. These counts move charge from anions to cations, so they compare only between sites with like neighbours, and to about 0.03 electron. A positive imbalance makes Vzz more positive, but uneven p orbitals, which aren't counted, often outweigh it.", "At Sn, O1, O2 and O3, a coarser mesh of k-points may change the gradient by up to a quarter, or by 0.04 × 10²¹ V/m² where it is small.", "Where the asymmetry is near 1, Vzz's sign and axis say little.", "The remaining notes are on the crystal's structure and ground state.", "The magnetic order is undecided, since the lowest states are too close to rank with confidence.", "The electrons with a U may settle in several states, and this is the lowest that a search found in this cell.", "The crystal comes out as a metal with its U, which suits insulators: a U favours moments, and an order of charges or orbitals that would open a gap can be missed."]}, "run_times": {"this_property": ["r²SCAN+U single point with electric field gradients, 2 runs (36 atoms, spin-polarised): 47 s (147 k-points) and 63 s (243 k-points) on 16 vCPUs (AMD EPYC).", "r²SCAN+U single point (36 atoms, 256 k-points, spin-polarised): 85 s on 16 vCPUs (AMD EPYC).", "Together these used 52 vCPU-minutes."]}}